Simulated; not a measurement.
{"formula": "Nb3Ge", "space_group": "Pm-3n", "property": "relaxed structure and ground state", "method": {"name": "PBEsol", "program": "dft", "in_general": "The crystal is relaxed with density functional theory in a plane-wave PAW code, using PBEsol, a GGA functional, with spin. DFT starts from a learned potential's guess (PET-MAD or PET-OMat) where that lies near the starting structure, and from the starting structure too where the guess goes far. A few collinear magnetic orders are tried wherever a moment survives, and the relaxation keeps the starting symmetry unless such an order lowers it. All this is at 0 K, for perfectly ordered crystals, without zero-point energy, spin–orbit coupling, a Hubbard U or long-range dispersion forces."}, "values": {"volume_Å3_per_atom": 16.63, "density_g_per_cm3": 8.77, "formation_energy_eV_per_atom": -0.333, "band_gap_eV": 0.0, "magnetic_order": "none"}, "structure": {"cell": {"a": 5.105}, "sites": [["Nb", "6c", 0.25, 0, 0.5], ["Ge", "2a", 0, 0, 0]], "relaxed_in": "PBEsol", "starting_structure": "a calculated one from the Materials Project", "before_relaxation": {"space_group": "Pm-3n", "cell": {"a": 5.172}, "sites": [["Nb", "6c", 0.25, 0, 0.5], ["Ge", "2a", 0, 0, 0]]}}, "notes_on_the_results": {"notes": ["Relaxed Nb₃Ge: space group Pm-3n, 8 atoms in the primitive cell, 16.63 Å³ per atom, 8.77 g/cm³", "Neighbours: Nb has 10 Nb (2 at 2.55 and 8 at 3.13 Å) and 4 Ge at 2.85 Å. Ge has 12 Nb at 2.85 Å [icosahedron].", "Formation energy: −0.333 eV per atom, from bcc Nb (space group Im-3m) and Ge (space group Fd-3m).", "Magnetism: no moments. No lower state came from starting with parallel or opposed spins.", "Band gap (PBEsol): none, so it is a metal. The density of states at the Fermi level, averaged over about 0.1 eV, is 1.67 per eV per atom."]}, "run_times": {"this_calculation": ["PBEsol single point, 11 runs: from 5 s (8 atoms, 256 k-points, light settings) to 24 s (16 atoms, 128 k-points, spin-polarised, light settings) on 4 vCPUs (Intel Xeon), summing to 2.2 min.", "PBEsol relaxation (8 atoms, 7×7×7 k-mesh, 5 steps): 8 s on 4 vCPUs (Intel Xeon).", "PBEsol single point with band energies, 2 runs (8 atoms, 500 k-points, bands at 78 k-points): 9 to 10 s each on 4 vCPUs (Intel Xeon).", "Together these used 10 vCPU-minutes."]}}